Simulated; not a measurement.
{"formula": "CaAl2O4", "space_group": "P6_3", "property": "phonon spectrum", "method": {"name": "harmonic phonons by finite displacements in r²SCAN", "program": "The DFT code for the forces and phonopy 4.13 for the interpolation, with our own scripts for the force constants and sums", "known_error": "In our tests of r²SCAN on insulators without moments, the highest optical frequency at Γ, without any longitudinal shift, was typically 1.3% from the measured one (91 crystals) and the entropy at 298 K 1.2% (62), with nine in ten within about 6 and 4%, but one soft polar mode was 30% too low."}, "notes": ["The force constants are from frozen waves at 4 distinct wavevectors, on a superlattice that is at least 16 Å across.", "The LO–TO splitting is from Born charges and ε∞ found by perturbation theory with r²SCAN.", "The optical frequencies at Γ are without the shift of the longitudinal modes.", "The sums over the modes are given whether or not the crystal survives to each temperature, and leave out anharmonicity and thermal expansion.", "An instability between the calculated wavevectors could be missed, as could a weak one to a uniform strain.", "The Debye temperature is that of a Debye spectrum with the same mean frequency, and can lie far from the usual one, which rests on the sound waves.", "The dispersion's lines are in the reciprocal axes of the conventional cell, and run from Γ up to the wave that doubles the primitive cell. A point with * is interpolated, which is least sure for the lowest branches, and can make a real mode imaginary. At ζ = 0 the longitudinal modes have their shift for that direction. Only the lowest and the highest modes are listed, and … stands for the rest.", "The remaining notes are on the crystal's structure and ground state.", "A real form can lie above another if it is made at high pressure or temperature. DFT can also misrank two forms, as r²SCAN puts rutile above anatase, and hcp Co above bcc.", "The gap in r²SCAN is typically 20 to 30% too narrow, by our tests."], "caution": "The crystal's structure or ground state is in some doubt; see the notes after the results.", "structure": {"cell": {"a": 8.745, "c": 8.094}, "sites": [["Ca", "2a", 0, 0, 0], ["Ca", "2b", "1/3", "2/3", 0.0031], ["Ca", "2b", "1/3", "2/3", 0.5708], ["Al", "6c", 0.0207, 0.3392, 0.705], ["Al", "6c", 0.0278, 0.3419, 0.3118], ["O", "6c", 0.0984, 0.553, 0.787], ["O", "6c", 0.111, 0.2244, 0.8033], ["O", "6c", 0.1216, 0.3837, 0.5092], ["O", "6c", 0.2081, 0.7909, 0.1768]], "relaxed_in": "r²SCAN", "starting_structure": "a calculated one from the Materials Project"}, "values": {"has_imaginary_modes": false, "highest_frequency_cm-1": 926, "optical_frequencies_at_gamma_cm-1": [54, 54, 64, 105, 105, 124, 124, 127, 127, 134, 134, 134, 138, 139, 139, 160, 160, 168, 170, 170, 174, 188, 188, 192, 207, 214, 219, 223, 223, 223, 226, 226, 236, 245, 245, 246, 253, 253, 267, 275, 275, 283, 287, 291, 291, 301, 304, 306, 306, 315, 315, 347, 347, 358, 363, 363, 364, 385, 385, 393, 399, 405, 412, 412, 424, 427, 427, 432, 432, 450, 450, 451, 451, 451, 455, 519, 532, 532, 535, 535, 535, 574, 574, 603, 603, 622, 630, 639, 639, 647, 647, 670, 670, 687, 687, 712, 714, 749, 765, 782, 793, 793, 794, 799, 800, 800, 802, 804, 804, 806, 807, 807, 833, 842, 849, 849, 858, 858, 869, 869, 874, 874, 895], "highest_longitudinal_frequency_at_gamma_cm-1": 926, "frequencies_at_zone_boundary_cm-1": {"A": [47, 47, 67, 67, 102, 102, 102, 102, 116, 116, 131, 131, 140, 140, 142, 142, 148, 148, 154, 154, 165, 165, 170, 170, 192, 192, 193, 193, 209, 209, 213, 213, 217, 217, 227, 227, 244, 244, 255, 255, 260, 260, 278, 278, 280, 280, 292, 292, 308, 308, 327, 327, 331, 331, 332, 332, 346, 346, 362, 362, 398, 398, 403, 403, 404, 404, 418, 418, 424, 424, 432, 432, 456, 456, 458, 458, 463, 463, 529, 529, 534, 534, 541, 541, 583, 583, 594, 594, 623, 623, 634, 634, 649, 649, 674, 674, 676, 676, 727, 727, 758, 758, 791, 791, 795, 795, 796, 796, 801, 801, 806, 806, 808, 808, 822, 822, 844, 844, 855, 855, 874, 874, 880, 880, 912, 912], "M": [55, 65, 80, 87, 90, 93, 102, 103, 113, 122, 125, 128, 135, 137, 145, 147, 152, 156, 167, 169, 174, 179, 180, 187, 189, 192, 199, 200, 205, 207, 213, 216, 217, 222, 230, 238, 244, 248, 255, 257, 257, 263, 266, 266, 276, 280, 289, 289, 294, 299, 305, 321, 326, 327, 330, 348, 354, 358, 368, 372, 378, 386, 394, 396, 403, 409, 410, 414, 418, 430, 433, 436, 438, 446, 451, 456, 461, 473, 517, 520, 530, 540, 545, 548, 573, 579, 592, 626, 627, 629, 635, 647, 657, 667, 671, 674, 692, 709, 712, 725, 736, 744, 781, 781, 794, 794, 798, 799, 802, 802, 802, 803, 809, 810, 831, 832, 847, 849, 861, 864, 866, 876, 890, 890, 896, 900], "L": [73, 73, 82, 82, 102, 102, 111, 111, 124, 124, 135, 135, 142, 142, 147, 147, 158, 158, 164, 164, 172, 172, 176, 176, 180, 180, 192, 192, 201, 201, 204, 204, 222, 222, 227, 227, 250, 250, 251, 251, 261, 261, 273, 273, 281, 281, 294, 294, 302, 302, 307, 307, 328, 328, 343, 343, 357, 357, 373, 373, 382, 382, 389, 389, 403, 403, 404, 404, 421, 421, 434, 434, 446, 446, 460, 460, 476, 476, 525, 525, 535, 535, 539, 539, 594, 594, 599, 599, 611, 611, 651, 651, 664, 664, 670, 670, 700, 700, 716, 716, 731, 731, 788, 788, 793, 793, 798, 798, 800, 800, 802, 802, 811, 811, 830, 830, 839, 839, 855, 855, 879, 879, 895, 895, 902, 902]}, "dispersion_cm-1": {"(ζ, 0, 0)": {"ζ = 0": [0, 0, 0, 54, 54, 64, 105, 118, 124, 125, 127, 127, 135, 135, 138, 139, 139, 144, 160, 160, 168, 170, "…", 869, 869, 874, 874, 895, 918], "ζ = 1/4*": [40, 43, 57, 63, 80, 90, 103, 111, 119, 122, 124, 130, 132, 136, 139, "…", 873, 878, 882, 894, 913], "ζ = 1/2": [55, 65, 80, 87, 90, 93, 102, 103, 113, 122, 125, 128, 135, 137, 145, "…", 876, 890, 890, 896, 900]}, "(ζ, ζ, 0)": {"ζ = 0": [0, 0, 0, 54, 54, 64, 105, 118, 124, 125, 127, 127, 135, 135, 138, 139, 139, 144, 160, 160, 168, 170, "…", 869, 869, 874, 874, 895, 918], "ζ = 1/3*": [63, 73, 73, 87, 87, 100, 106, 106, 109, 124, 124, 124, 139, 139, 154, 155, 155, 162, 162, 164, 176, 183, "…", 854, 854, 884, 886, 886, 892, 892, 892], "ζ = 1/2": [55, 65, 80, 87, 90, 93, 102, 103, 113, 122, 125, 128, 135, 137, 145, "…", 876, 890, 890, 896, 900]}, "(0, 0, ζ)": {"ζ = 0": [0, 0, 0, 54, 54, 64, 105, 105, 124, 124, 127, 127, 135, 135, 135, 138, 139, 139, 160, 160, 170, 170, 174, 186, 188, 188, 196, "…", 858, 858, 869, 869, 874, 874, 895, 926], "ζ = 1/4*": [34, 40, 48, 63, 64, 90, 95, 99, 119, 122, 124, 131, 136, 136, 144, "…", 873, 876, 878, 901, 922], "ζ = 1/2": [47, 47, 67, 67, 102, 102, 102, 102, 116, 116, 131, 131, 140, 140, 142, 142, 148, 148, 154, 154, 165, 165, 170, 170, 192, 192, 193, 193, 209, 209, "…", 844, 844, 855, 855, 874, 874, 880, 880, 912, 912]}}, "density_of_states": {"bin_width_cm-1": 50, "percent_of_modes": [0, 4, 8, 9, 8, 9, 6, 6, 8, 3, 5, 2, 4, 5, 3, 5, 7, 5, 1]}, "mean_frequency_cm-1": 440, "mean_frequency_by_element_cm-1": {"Ca": 201, "Al": 487, "O": 477}, "debye_temperature_of_the_mean_frequency_K": 845, "widest_gap_cm-1": 23, "branch_groups": [{"branches": 78, "range_cm-1": [0, 494], "kinetic_energy_percent": {"O": 53, "Al": 24, "Ca": 23}}, {"branches": 6, "range_cm-1": [517, 552], "kinetic_energy_percent": {"O": 73, "Al": 26}}, {"branches": 30, "range_cm-1": [567, 811], "kinetic_energy_percent": {"O": 57, "Al": 43}}, {"branches": 12, "range_cm-1": [819, 926], "kinetic_energy_percent": {"O": 76, "Al": 24}}], "zero_point_energy_meV_per_atom": 81.9, "vibrational_free_energy_meV_per_atom": {"50 K": 82, "100 K": 81, "200 K": 73, "298 K": 60, "600 K": -15, "1000 K": -166}, "vibrational_entropy_J_per_K_mol_atoms": {"50 K": 0.9, "100 K": 3.7, "200 K": 10.3, "298 K": 16.3, "600 K": 30.2, "1000 K": 42.1}, "isochoric_heat_capacity_J_per_K_mol_atoms": {"50 K": 2.1, "100 K": 6.4, "200 K": 12.9, "298 K": 17.1, "600 K": 22.2, "1000 K": 23.9}, "isochoric_specific_heat_at_298_K_J_per_g_K": 0.757, "mean_on_site_force_constant_N_per_m": {"Ca": 119, "Al": 471, "O": 276}, "rms_displacement_along_one_axis_at_298_K_Å": {"Ca": 0.096, "Al": 0.074, "O": 0.097}, "rms_displacement_along_one_axis_at_0_K_Å": {"Ca": 0.051, "Al": 0.044, "O": 0.059}, "rms_displacement_by_axis_at_298_K_Å": {"Ca": {"c": 0.092, "perpendicular to c": 0.098}, "Al": {"c": 0.079, "perpendicular to c": 0.071}, "O": {"c": 0.105, "perpendicular to c": 0.093}}}, "measured": ["Measured on CaAl2O4 (P21/c): heat capacity 120.5 J/(mol K) (300 K).", "Measured on CaAl2O4 (P21/c): heat capacity 120.6 J/(mol K) (298 K).", "Measured on CaAl2O4 (P21/c): heat capacity 120.8 J/(mol K) (298.15 K).", "Measured on CaAl2O4 (orthorhombic): standard entropy 114 J/(mol K).", "Measured on CaAl2O4 (P21/c): standard entropy 114.22 J/(mol K) (298 K)."], "ground_state": {"method": "r²SCAN", "program": "dft", "energy_above_hull_meV_per_atom": 20, "magnetic_order": "none"}, "notes_on_the_results": {"notes": ["The zone's boundary is listed only where a wave doubles the cell. The softest mode there has 47% of its kinetic energy on O, 29% on Ca and 25% on Al, and moves the atoms mostly perpendicular to c.", "The remaining notes are on the crystal's structure and ground state.", "The crystal lies 20 meV per atom above another structure of this formula, one from the Materials Project in space group P2_1/m."]}, "run_times": {"this_property": ["r²SCAN single point, 190 runs: from 19 s (42 atoms, 48 k-points) to 78 s (84 atoms, 24 k-points) on 16 vCPUs (AMD EPYC), summing to 2.2 h.", "r²SCAN DFPT permittivity and Born charges with their ground state (42 atoms, 3×3×3 k-mesh, further k-points of its own for the field's response): 39 s on 16 vCPUs (AMD EPYC).", "phonopy, phonon spectrum and thermal properties from given force constants (42 atoms): 22 s on 4 vCPUs (Intel Xeon).", "phonopy, phonon density of states from given force constants (42 atoms): 4 s on 4 vCPUs (Intel Xeon).", "phonopy, phonon dispersion from given force constants (42 atoms): 2 s on 4 vCPUs (Intel Xeon).", "Together these used 36 vCPU-hours."]}}